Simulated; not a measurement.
{"formula": "RhSb3", "space_group": "Im-3", "property": "the elastic constants, and the bulk, shear and Young's moduli", "method": {"name": "small strains, starting from the crystal as relaxed in SCAN", "program": "VASP 6.6.1", "run_in": "SCAN", "as_run": ["VASP strained the relaxed crystal, in SCAN."], "in_general": "The cell is strained slightly along each independent direction, its atoms are relaxed, and the elastic constants are read from the stresses, in the ground state's own method and magnetic order. The moduli are Hill's means for a dense polycrystal at 0 K. They say how a perfect crystal gives at first, and nothing of when it yields or breaks. Our DFT code, VASP or ABINIT gives the forces and stresses, and our own scripts fit the constants to them. Outside our DFT code they also relax the atoms, and they correct VASP's stress for its cutoff."}, "notes": ["VASP strained the relaxed crystal, in SCAN."], "values": {"bulk_modulus_in_GPa": 103, "shear_modulus_in_GPa": 61, "Young's_modulus_in_GPa": 152}, "structure": {"cell": {"a": 9.255}, "sites": [["Rh", "8c", 0.25, 0.25, 0.25], ["Sb", "24g", 0, 0.155, 0.3389]], "relaxed_in": "SCAN", "starting_structure": "a measured one from the Crystallography Open Database"}, "notes_on_the_results": {"notes": ["Elastic constants in GPa (atoms relaxed under strains of about 2%): C₁₁ = 201, C₁₂ = 53.6, C₄₄ = 53.2.", "A polycrystal, by Hill's mean: bulk modulus 103 GPa, shear modulus 60.7 GPa, Young's modulus 152 GPa, Poisson's ratio 0.25."]}, "run_times": {"this_calculation": ["The learned potential PET-OMat, finite-difference Hessian to precondition DFT's relaxation, 2 runs (16 atoms): 9 to 13 s each on 4 vCPUs (Intel Xeon).", "VASP, SCAN relaxation in a fixed cell for the elastic constants, 2 runs (16 atoms, 7×7×7 k-mesh): 49 min (4 steps) and 2.3 h (6 steps) on 32 vCPUs (AMD EPYC).", "Together these used 100 vCPU-hours."]}}